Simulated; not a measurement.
{"step": "H2O* → OH* + H*", "face": "β-Mo₂N(001)", "about": "Part of a network of reactions for the thermal atomic layer deposition of Mo2N on itself. The slab was cut from the crystal at rev-vdW-DF2's lattice (a = 4.244, c = 7.987 Å), and is 10.3 Å thick, with its lowest 67% of atoms held and Mo and N outermost. In rev-vdW-DF2 it had the lowest surface energy of 12 endings with the film's own formula, of 8 low-index faces that aren't polar, each in its smallest cell. In rev-vdW-DF2's tests of this slab with Cl, CO and an adatom, a finer k-mesh than the energies' moved an energy of adsorption by up to 0.03 eV (1.3%), a wider cell (where the site was the same) by 0.01 eV (0.4%), and more held layers by 0.01 eV (0.6%), where the percentages are of those energies' mean size. In rev-vdW-DF2 3.5% of the bulk crystal's phonon modes are imaginary, down to 125i cm⁻¹, so it may distort, though this slab didn't. By that functional's static energies this ending would take up more N wherever the film is stable, so a lone fragment here binds to a face that would probably be partly covered. Vibrations are taken on a rigid slab, so by the reduced mass the stretch of a bond to one of its N, other than H's, can be a quarter or more too low. The film is taken to be this form of the crystal, though it may grow in another, or be amorphous.", "method": "Plane-wave PAW DFT in our DFT code. rev-vdW-DF2 made the structures and vibrations, from starts that learned potentials proposed, and r²SCAN+rVV10, optB88-vdW and RPBE are single points on those structures. optB88-vdW is close kin to rev-vdW-DF2, so their agreement shows little, and RPBE has no dispersion, so it binds large fragments too weakly. A star marks what is adsorbed. Each fragment is alone in its cell on a clean face, where a film that grows is crowded and rough. Energies are electronic, with no zero-point energy unless they say so. The slab is Mo72N36, with its lowest 72 atoms held, in a cell of 1.08 nm² by 25 Å, with a dipole correction. Its k-mesh is 2×2 shifted for structures and 3×3 shifted for energies, which are extrapolated from a Gaussian smearing of 0.2 eV. Each energy had a search for lower electronic states. rev-vdW-DF2's also tested for a magnet, and the other methods have spin only where it found one. Wavenumbers are with the slab held still, so by the reduced mass the stretch of a bond to one of its atoms is too low, by up to about half where that atom is much the lighter. Reactants and products are each at their lowest found, and apart, from runs that aren't among those timed here. Free molecules and solids were relaxed in rev-vdW-DF2 too, in cells and meshes of their own, and each method has one cutoff for them and the slab. Atoms count as bonded within 1.22 times the sum of their covalent radii plus 0.1 Å, and hollows of different stacking aren't told apart.", "search": "The learned potential PET-MAD began 18 scans and 40 guesses with the bonds half made, and refined the lowest, which it also tried at 24 other places. Another learned potential climbed from 32 copies of the lowest tops. DFT tried 3 of the lowest paths, and a lower one may exist. Moves between sites and conformers are taken to be faster than the step. One calculator jumped between all these structures, which is the likely cause of any warning on its trajectory's energy.", "known_errors": ["Against 15 barriers of small molecules on Ru, Rh, Ir and NiAl, derived from measurements (three are those of functionals that match molecular beams, one of them RPBE), the mean absolute error was 0.41 eV (46% of the mean size) in rev-vdW-DF2, 0.50 (55%) in r²SCAN+rVV10, 0.35 (39%) in optB88-vdW and 0.16 (18%) in RPBE. On average rev-vdW-DF2 put the 7 from the gas 0.56 eV (77%) too low, the 5 splittings on the surface 0.29 eV (31%) too low and the 3 recombinations 0.28 eV (22%) too high. In rev-vdW-DF2, 29 differences between them of over 0.2 eV (0.87 on average) were 58% off, and 86% had the right sign. So rev-vdW-DF2 missed our pass mark (0.2 eV and 25%, with differences under 50% off and 85% right in sign). RPBE met it. Trends between faces are barely tested. No measured case had a halogen, a precursor or a large ligand, or was on Mo or a silicide.", "A random 162 steps were searched again on PET-MAD alone, about three times as hard and from another seed. In rev-vdW-DF2 its top was over 0.1 eV lower (about 14% of a typical barrier) in 24, and that much higher in 11. Only 10 of the lower ones were converged saddles that lead to the products, and those were at most 0.5 eV lower.", "As a test of the program alone, VASP made r²SCAN+rVV10 single points on the same structures for 1099 steps of smaller fragments without spin. Its barriers differed from our DFT code's by a mean 0.004 eV (0.6% of their mean size), and by at most 0.03."], "outcome": "The top is a saddle that was converged on DFT's forces, with a negative curvature along its mode. DFT relaxations from its two sides gave the structures before and after it. Those could stop at 0.05 eV/Å, so either may be a shelf and no true minimum.", "top_above_the_reactants_eV": {"rev-vdW-DF2": 0.55, "r²SCAN+rVV10": 0.59, "optB88-vdW": 0.57, "RPBE": 0.66, "range": "0.11 eV, 19% of their mean size (0.04 eV without RPBE)"}, "top_above_the_free_molecule_eV": {"rev-vdW-DF2": -0.28, "r²SCAN+rVV10": -0.34, "optB88-vdW": -0.26, "RPBE": 0.31, "range": "0.65 eV, 218% of their mean size (0.08 eV without RPBE)", "signs": "differ, but only by RPBE's"}, "reaction_energy_eV": {"rev-vdW-DF2": -0.67, "r²SCAN+rVV10": -0.67, "optB88-vdW": -0.64, "RPBE": -0.47, "range": "0.20 eV, 33% of their mean size (0.03 eV without RPBE)", "signs": "agree"}, "rates": {"about": "By transition-state theory, at kT/h over the highest in free energy of the top and the two sides, with no tunnelling, diffusion or count of equivalent paths. Where two fragments meet, a constant is per site, and is to be multiplied by both coverages. The adsorbate's atoms vibrate harmonically on a rigid slab, with imaginary modes and those under 50 cm⁻¹ raised to that, which understates the entropy of what is loosely bound.", "°C": [200, 300, 400], "forward": {"rev-vdW-DF2_zero_point_change_to_the_top_eV": -0.22, "rev-vdW-DF2_prefactor_over_the_top_at_300_°C_per_s": "1.9e+12", "log10_rate_constant_per_s": {"rev-vdW-DF2": [8.8, 9.4, 9.9], "r²SCAN+rVV10": [8.3, 9.1, 9.6], "optB88-vdW": [8.5, 9.2, 9.7], "RPBE": [7.6, 8.4, 9.1], "range": [1.2, 1.0, 0.8], "range_without_RPBE": [0.5, 0.3, 0.3]}}, "backward": {"rev-vdW-DF2_zero_point_change_to_the_top_eV": -0.06, "rev-vdW-DF2_prefactor_over_the_top_at_300_°C_per_s": "1.9e+13", "log10_rate_constant_per_s": {"rev-vdW-DF2": [0.9, 3.1, 4.7], "r²SCAN+rVV10": [0.4, 2.7, 4.4], "optB88-vdW": [0.8, 3.1, 4.6], "RPBE": [1.8, 3.8, 5.3], "range": [1.4, 1.1, 0.9], "range_without_RPBE": [0.5, 0.4, 0.3]}}, "from_the_gas": {"about": "Of an ideal gas that is trapped at every collision, and then either leaves or takes this step, on 15 sites a nm².", "collisions_per_site_and_s_at_10_Pa": [19000.0, 17000.0, 16000.0], "log10_chance_per_collision": {"rev-vdW-DF2": [0.0, -0.1, -0.1], "r²SCAN+rVV10": [0.0, 0.0, -0.1], "optB88-vdW": [0.0, -0.1, -0.2], "RPBE": [-4.7, -4.3, -3.9], "range": [4.7, 4.3, 3.8], "range_without_RPBE": [0.0, 0.1, 0.1]}}}, "in_rev-vdW-DF2": {"apart": {"H2O*": "O to 1 Mo", "H*": "H to 4 Mo", "OH*": "O to 2 Mo"}, "along_the_path": {"before": {"eV_against_the_top_on_the_structures_mesh": -0.56, "parting_O1–H2_Å": 0.98, "bonded": "O to 1 Mo"}, "top": {"eV_against_the_top_on_the_structures_mesh": 0.0, "parting_O1–H2_Å": 1.34, "bonded": "O to 1 Mo"}, "after": {"eV_against_the_top_on_the_structures_mesh": -1.11, "parting_O1–H2_Å": 3.03, "bonded": "O to 1 Mo; H to 2 Mo"}}, "at_the_top": {"bonds_to_the_slab_Å": {"O1–Mo(s)": [2.15]}, "own_bonds_Å": {"O1–H3": 0.98}, "bader_charge_e": -0.48, "bader_charges_e": {"O1": -1.11, "H2": 0.09, "H3": 0.53}, "work_function_eV": {"clean": 4.15, "with_it": 4.11}, "d_band_centre_of_the_bonded_atoms_when_clean_eV": -0.35, "largest_move_of_a_slab_atom_Å": 0.11, "wavenumbers_cm-1": "1344i 139 185 369 401 574 667 917 3565", "structure_Å": "O1 0.00 0.00 1.63; H2 0.68 -0.94 0.96; H3 -0.62 -0.46 2.23; Mo(s) -0.79 0.74 -0.23"}}, "notes": ["No barrier was sought between the gas and its adsorbed state."], "run_times": ["a search for a fragment's poses with the learned potential PET-MAD (111 atoms): 193 s on 16 vCPUs (Intel Xeon).", "a search for a step's saddles with the learned potential PET-MAD (111 atoms): 3,201 s on 16 vCPUs (Intel Xeon).", "rev-vdW-DF2 search for a saddle and its ends in our DFT code, with the learned potential PET-MAD choosing the steps (111 atoms): 2,732 s on 16 vCPUs (Intel Xeon).", "rev-vdW-DF2 relaxation of a slab in our DFT code (108 atoms): 56 s on 16 vCPUs (AMD EPYC).", "rev-vdW-DF2 single point on a slab in our DFT code, with a search for lower electronic states, 3 runs (108 to 111 atoms): 35 to 473 s each on 16 vCPUs (AMD EPYC, Intel Xeon).", "r²SCAN+rVV10 single point on a slab in our DFT code, with a search for lower electronic states, 2 runs (108 to 111 atoms): 202 to 332 s each on 16 vCPUs (AMD EPYC, Intel Xeon).", "optB88-vdW single point on a slab in our DFT code, with a search for lower electronic states, 2 runs (108 to 111 atoms): 69 to 247 s each on 16 vCPUs (AMD EPYC, Intel Xeon).", "RPBE single point on a slab in our DFT code, with a search for lower electronic states, 2 runs (108 to 111 atoms): 59 to 180 s each on 16 vCPUs (AMD EPYC, Intel Xeon).", "searches for saddles and their ends with a learned potential, and not DFT (111 atoms): 14 s on one shared H100.", "rev-vdW-DF2 force constants of an adsorbate by finite differences in our DFT code (111 atoms): 412 s on 16 vCPUs (Intel Xeon)."]}